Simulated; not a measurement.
{"formula": "MnCr2Se4", "space_group": "Fd-3m", "property": "relaxed structure and formation energy", "method": {"name": "r²SCAN", "program": "dft", "known_error": "On compounds other than oxides and halides in our tests, it missed measured formation enthalpies by 0.06 eV per atom and volumes by 1.6% on average. Its competing phases and elements may have used any of our builds. Put on one zero, their energies agreed within 0.13 meV per atom in nine of ten, but about one magnetic run in fifty ended in another state."}, "notes": ["A learned potential took the relaxation's first steps, and DFT finished it. No distortion of lower symmetry was looked for, except any that an order of spins or orbitals brings, so the crystal may be unstable against one.", "The hull is built from a list of measured and predicted phases of these elements, in the same method. Most of those were relaxed by a learned potential and then loosely by DFT, which in a few left the potential's cell as it was.", "In our tests the cohesive energies of 22 transition metals missed by 0.4 eV per atom on average, and a compound carries its elements' errors in proportion.", "r²SCAN can choose the wrong magnetic order, or give one to a crystal that really has none."], "caution": "Some of these results are doubtful; see the notes after them.", "structure": {"origin_choice": 2, "cell": {"a": 10.66}, "sites": [["Mn", "8a", 0.125, 0.125, 0.125], ["Cr", "16d", 0.5, 0.5, 0.5], ["Se", "32e", 0.2608, 0.2608, 0.2608]], "relaxed_in": "r²SCAN", "before_relaxation": {"source": "a calculated one from the Alexandria database", "space_group": "Fd-3m", "origin_choice": 2, "cell": {"a": 10.674}, "sites": [["Mn", "8a", 0.125, 0.125, 0.125], ["Cr", "16d", 0.5, 0.5, 0.5], ["Se", "32e", 0.2606, 0.2606, 0.2606]]}}, "values": {"formation_energy_eV_per_atom": -0.9, "energy_above_hull_meV_per_atom": 0, "cohesive_energy_eV_per_atom": 3.8, "band_gap_eV": 0.6, "gap_is_direct": false, "least_direct_gap_eV": 1.06, "density_g_per_cm3": 5.21, "volume_Å3_per_atom": 21.63, "magnetic_order": "ferromagnetic", "kind_of_order_is_decided_in_this_method": true, "net_moment_μB_per_formula_unit": 11.0, "dimensions_of_bonding": 3, "is_polar": false, "nearest_neighbours_Å": {"Mn–Se": 2.51, "Cr–Se": 2.56}, "neighbours": {"Mn": "4 Se at 2.51 Å [MnSe₄ tetrahedron]", "Cr": "6 Se at 2.56 Å [CrSe₆ octahedron, angles 85 to 95°]", "Se": "1 Mn at 2.51 Å and 3 Cr at 2.56 Å"}, "shortest_distances_of_other_pairs_Å": {"Cr–Cr": 3.77}, "lowest_mixture_of_other_formulas": [{"formula": "Cr2Se3", "space_group": "R-3", "share_of_atoms": 0.714, "formation_energy_eV_per_atom": -0.834, "structure_is_from": "the Materials Project"}, {"formula": "MnSe", "space_group": "F-43m", "share_of_atoms": 0.286, "formation_energy_eV_per_atom": -0.94, "structure_is_from": "the Materials Project"}], "energy_above_that_mixture_meV_per_atom": -36}, "notes_on_the_results": {"notes": ["Through its 4 Se, Mn shares corners with 12 Cr. Through its 6 Se, Cr shares edges with 6 Cr, and corners with 6 Mn.", "The formation energy is relative to antiferromagnetic δ-Mn (lower in r²SCAN than its usual form), antiferromagnetic bcc Cr and trigonal Se.", "The MnSe in the mixture lies 40 meV per atom below its usual form, which is in space group Fm-3m (COD 1541251).", "Another structure of this formula, one from the Materials Project in space group C2/m, lies 27 meV per atom above the crystal.", "The relaxed crystal is itself among the listed phases, one built by analogy with a form of MnCr₂S₄.", "The gap depends on the magnetic order: on the k-points of the final runs in r²SCAN, an order with opposed spins at +12.5 meV per Mn or Cr atom has a gap about 0.5 eV wider than the given order's.", "The band gap is indirect, from Γ to a point near k = (0.9, 0, 0). Both edges of the gap belong to the majority spin. The least direct gap within one spin lies at a point near k = (0.71, 0, 0). Here k is in the reciprocal axes of the conventional cell.", "Without a U, the gap in r²SCAN of a compound with moments on an open d shell can be several times too narrow."]}, "run_times": {"relaxation_and_ground_state": ["The learned potential PET-OMat, first guess at the structure, which DFT may not use (14 atoms): 10 s on 4 vCPUs (AMD EPYC).", "r²SCAN single point, 11 runs (14 atoms, spin-polarised): from 10 s (3×3×3 k-mesh) to 27 s (4×4×4 k-mesh, light settings) on 4 vCPUs (AMD EPYC), summing to 3.3 min.", "r²SCAN single point (28 atoms, 32 k-points, spin-polarised, light settings): 17 s on 16 vCPUs (AMD EPYC).", "r²SCAN relaxation, 2 runs (14 atoms, 4×4×4 k-mesh, spin-polarised, 5 steps): 12 to 13 s each on 16 vCPUs (AMD EPYC).", "r²SCAN single point with band energies, 2 runs (14 atoms, 5×5×5 k-mesh, spin-polarised): 11 s (bands at 22 k-points) and 13 s (bands at 33 k-points) on 16 vCPUs (AMD EPYC).", "r²SCAN single point with band energies (14 atoms, 5×5×5 k-mesh, bands at 6 k-points, spin-polarised): 21 s on 4 vCPUs (AMD EPYC).", "Together these used 33 vCPU-minutes."]}}